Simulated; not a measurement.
{"formula": "ScNi4P2", "space_group": "P4_2/mnm", "property": "plasma frequency and Fermi velocity", "method": {"name": "r²SCAN", "program": "The DFT code and BoltzTraP2 26.3.1", "known_error": "In our tests on 28 metals, its plasma frequencies missed the measured ones by 13% in the median and were mostly too high, most of all in the magnets Fe and FeSn, at 1.7 and 2.6 times the measured."}, "notes": ["BoltzTraP2 interpolated the bands from 1980 irreducible k-points. The sums over the Fermi surface are at 300 K, without spin–orbit coupling. The plasma frequency is Drude's, unscreened. All electrons are taken to have one mean free path λ, which isn't calculated. Correlations that make electrons heavier are left out."], "structure": {"cell": {"a": 6.916, "c": 3.517}, "sites": [["Sc", "2a", 0, 0, 0], ["Ni", "8i", 0.1678, 0.5816, 0], ["P", "4f", 0.2791, 0.2791, 0]], "relaxed_in": "r²SCAN", "starting_structure": "a calculated one, made by putting other elements into a structure from the Materials Project or the Crystallography Open Database and relaxing it with the learned potential PET-OMat"}, "values": {"plasma_frequency_eV": 2.82, "rms_fermi_velocity_1e5_m_per_s": 2.33, "resistivity_times_mean_free_path_1e-16_ohm_m2": 16.1, "lowest_plasma_frequency_eV": 2.55, "highest_plasma_frequency_eV": 3.29, "resistivity_times_mean_free_path_along_best_axis_1e-16_ohm_m2": 12.1, "resistivity_times_mean_free_path_along_worst_axis_1e-16_ohm_m2": 19.3}, "ground_state": {"method": "r²SCAN", "program": "dft", "energy_above_hull_meV_per_atom": 0, "magnetic_order": "none"}, "notes_on_the_results": {"notes": ["The plasma frequency is 2.55 eV in the ab plane and 3.29 along c, with a root mean square of 2.82. On their own k-mesh, these sums have 0.67 states per eV and atom at the Fermi level.", "The resistivity times λ is 19.3 × 10⁻¹⁶ Ω m² in the ab plane and 12.1 along c, with a harmonic mean of 16.1."]}, "run_times": {"this_property": ["r²SCAN single point with band energies (14 atoms, 252 k-points, bands at 60 k-points): 21 s on 4 vCPUs (AMD EPYC).", "r²SCAN single point with band energies, 10 runs (14 atoms, 252 k-points): from 12 s (bands at 130 k-points) to 26 s (bands at 804 k-points) on 16 vCPUs (AMD EPYC), summing to 3.2 min.", "BoltzTraP2, band interpolation and Boltzmann transport, 5 runs (14 atoms, 8 bands): from 2 s (60 irreducible k-points) to 36 s (1,980 irreducible k-points) on 4 vCPUs (AMD EPYC), summing to 52 s.", "Together these used 57 vCPU-minutes."]}}